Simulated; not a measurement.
{"formula": "BaPd(IO3)4", "space_group": "P1", "property": "the paramagnet's gap, local moments and mass enhancement, from its d electrons' repulsion", "method": {"name": "DFT+DMFT, starting from the crystal as relaxed in r²SCAN", "program": "w2dynamics 1.1.5; Quantum ESPRESSO 7.5; TRIQS 4.0.2", "settings": {"double_counting": "following", "bands": "pbesol", "kelvin": 600, "anion_u": true}, "run_in": "PBEsol+DMFT at 600 K", "in_general": "Dynamical mean-field theory solves open d shells' density–density repulsion by quantum Monte Carlo, without magnetic order, spin–orbit coupling or correlations between atoms. It starts from DFT, with a fixed U lowering anions' p levels. U is from linear response (±0.5 eV), and J 70% of the atom's. Gaps are mostly within 1 eV of measurement (Fe₂O₃'s is nearly doubled), γ within about threefold. Some Mott insulators stay metallic. This calculation starts from PBEsol's bands. In our tests its gaps on r²SCAN's and PBEsol's bands differed by up to about 0.8 eV, either way. On r²SCAN's its γ was lower in 9 of 10 metals, typically by 15%, and so further below measurement in 8. On r²SCAN's bands over a third of the high-spin oxides of Mn, Fe and Co didn't settle, and so got no values. On PBEsol's, the fluoride MnF₂'s gap is 2 to 4 eV too narrow. Quantum ESPRESSO gives the bands and U. TRIQS gives the orbitals and lattice sums, and w2dynamics the Monte Carlo, which TRIQS repeats. Our own scripts run the loop, fit the self-energy, and derive gaps, masses and γ."}, "structure": {"cell": {"a": 5.835, "b": 7.374, "c": 8.109, "alpha": 105.35, "beta": 94.36, "gamma": 112.66}, "sites": [["Ba", "1a", 0.0008, 0.0003, 0.0003], ["Pd", "1a", 0.2191, 0.9977, 0.4747], ["I", "1a", 0.3011, 0.6928, 0.6898], ["I", "1a", 0.3075, 0.6432, 0.1739], ["I", "1a", 0.6111, 0.3441, 0.848], ["I", "1a", 0.6823, 0.308, 0.3425], ["O", "1a", 0.0326, 0.3955, 0.0943], ["O", "1a", 0.0801, 0.7809, 0.5928], ["O", "1a", 0.111, 0.7894, 0.2356], ["O", "1a", 0.1692, 0.697, 0.8862], ["O", "1a", 0.2919, 0.2109, 0.7066], ["O", "1a", 0.3401, 0.2131, 0.3528], ["O", "1a", 0.424, 0.6436, 0.3865], ["O", "1a", 0.483, 0.3109, 0.0417], ["O", "1a", 0.5765, 0.9396, 0.774], ["O", "1a", 0.6306, 0.6018, 0.8781], ["O", "1a", 0.688, 0.0639, 0.2283], ["O", "1a", 0.8121, 0.3393, 0.5637]], "relaxed_in": "r²SCAN", "starting_structure": "a measured one from the Crystallography Open Database"}, "values": {"paramagnet's_state_by_DMFT_(insulator_semimetal_bad_metal_damped_metal_or_Fermi_liquid)": null, "paramagnet's_gap_by_DMFT_in_eV": null, "magnetic_ions'_share_of_the_states_at_the_poorer_edge_of_the_gap_by_DMFT_taken_as_0_if_there_is_no_gap_or_a_wide_band_sets_it_in_%": null, "mass_enhancement_by_DMFT": null, "electronic_heat_capacity_coefficient_γ_by_DMFT_per_formula_unit_in_mJ/(mol_K²)": null, "paramagnet's_largest_lasting_local_moment_along_one_axis_by_DMFT_in_μB": null, "largest_instantaneous_local_moment_along_one_axis_by_DMFT_in_μB": null}, "notes_on_the_results": {"notes": ["DFT+DMFT of the paramagnet at 600 K, by w2dynamics and TRIQS on Quantum ESPRESSO's PBEsol bands without spin. A fixed U, from linear response in other compounds, acts on the p shells: 3 eV on I and 8 eV on O. The d shells have U from linear response and J at 70% of the free atom's: 4.1 and 0.70 eV for Pd. A first loop didn't settle, and this is a second with other random numbers.", "The loop did not settle: its occupations or self-energy were still changing after 48 iterations; the Monte Carlo's chains were in different spin states of Pd. That happens close to a Mott transition or a change of spin state, and in a lightly doped Mott insulator. The state and numbers below are only those of its last iterations, and don't count as results.", "The paramagnet is an insulator, with a gap of 1.6 eV, where the bands have a gap of 1.8 eV. In their nearest 0.5 eV, the main bodies of states are 86% Pd d on the filled side and 57% Pd d on the empty one. Most estimates of the gap, from different parts of the samples, lie between 1.3 and 1.7 eV.", "Pd's d shell holds 8.60 electrons with its share of the bonds (8.55 in the bands), and that number fluctuates by ±0.67. Electrons in each orbital, lowest level first (x and y lie about along the site's four shortest bonds): dxy 1.99; dyz 1.98; dxz 1.98; dz² 1.95; dx²−y² 0.69.", "Pd's moment is 0.78 μB at any instant, as a root mean square along one axis, and 0.06 μB of that lasts rather than being screened. Its d states peak at about −1.8 and +0.8 eV from the middle of the gap. Peaks that lie over 1 eV away are rough, and may merge. A broad band may give none, though it holds many states. The gap is found from a self-energy that is continued from imaginary frequencies, so gaps that differ by under about 0.4 eV may differ only by noise."]}, "run_times": {"this_calculation": ["Quantum ESPRESSO, DFPT@PBEsol linear-response Hubbard U with its ground state (18 atoms, 1 perturbed atom, coarse k- and q-meshes): 10 min on 16 vCPUs (AMD EPYC)."]}}